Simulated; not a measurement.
{"formula": "Zr6FeAl2", "space_group": "P-62m", "property": "electric field gradients and quadrupole couplings", "method": {"name": "r²SCAN", "program": "dft", "known_error": "In our tests on 74 crystals, none a known magnet or with a U, 83 quadrupole couplings lay typically 10% from the measured ones, but small ones can be far off, and in four salts with nearly degenerate d orbitals Fe's Mössbauer splittings were mostly 1.6 to 3 times too large."}, "notes": ["The gradients are for atoms at rest. Vzz is the tensor's principal value of largest size. A coupling is the size of eQVzz/h, for the isotope's tabulated quadrupole moment Q (Stone, IAEA, INDC(NDS)-0833, 2021). A site's number counts its element's sites in the structure's order.", "The remaining notes are on the crystal's structure and ground state.", "r²SCAN puts the magnetic metals Cr, Fe and Co too low in energy beside many of their compounds, so one that has been made can seem unstable, most of all where that element is among its competing phases.", "A non-collinear magnetic order, of which none was calculated, may be lower.", "r²SCAN can give a metal moments that are too large, or that the real one lacks, and can choose the wrong order."], "caution": "Some of these results are doubtful; see the notes after them.", "values": {"sites": {"Zr1": {"Vzz_1e21_V_per_m2": -9.05, "asymmetry": 0.16, "isotope": "91Zr", "quadrupole_coupling_size_MHz": 38.5, "highest_NQR_line_MHz": 11.5}, "Zr2": {"Vzz_1e21_V_per_m2": 3.18, "asymmetry": 0.35, "isotope": "91Zr", "quadrupole_coupling_size_MHz": 13.6, "highest_NQR_line_MHz": 3.97}, "Fe": {"Vzz_1e21_V_per_m2": 7.3, "asymmetry": 0.01}, "Al": {"Vzz_1e21_V_per_m2": 3.04, "asymmetry": 0.01, "Vzz_axis": "along c", "isotope": "27Al", "quadrupole_coupling_size_MHz": 10.8, "highest_NQR_line_MHz": 3.24}}}, "structure": {"cell": {"a": 7.952, "c": 3.332}, "sites": [["Zr", "3f", 0.3975, 0, 0], ["Zr", "3g", 0.7493, 0, 0.5], ["Fe", "1a", 0, 0, 0], ["Al", "2d", "1/3", "2/3", 0.5]], "relaxed_in": "r²SCAN", "starting_structure": "a measured one from the Crystallography Open Database"}, "ground_state": {"method": "r²SCAN", "program": "dft", "energy_above_hull_meV_per_atom": 40, "magnetic_order": "antiferromagnetic"}, "notes_on_the_results": {"notes": ["By Löwdin's projections, Al's p orbital along the axis of Vzz holds 0.72 electrons, and the two across it 0.93 each on average. These counts move charge from anions to cations, so they compare only between sites with like neighbours, and to about 0.03 electron. In our tests such counts followed large changes of a gradient, but not always those of about 10%.", "At Zr1, Zr2 and Fe, a coarser mesh of k-points may change the gradient by up to a quarter, or by 0.04 × 10²¹ V/m² where it is small.", "The gradients are those of the magnetic state, whose order, uneven filling of the orbitals or slight distortion can give a site a gradient or an asymmetry that the structure's symmetry forbids. Where it makes a site's atoms differ, the largest is given. Vzz runs from +3.04 to +3.18 at Zr2. An NQR line leaves out the hyperfine field of that order, which would split it."]}, "run_times": {"this_property": ["r²SCAN single point with electric field gradients, 2 runs (18 atoms, spin-polarised): 95 s (240 k-points) and 2.6 min (504 k-points) on 16 vCPUs (AMD EPYC).", "r²SCAN single point (18 atoms, 360 k-points, spin-polarised): 2.3 min on 16 vCPUs (AMD EPYC).", "Together these used 1.7 vCPU-hours."]}}